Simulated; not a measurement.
{"formula": "URh3B", "space_group": "Pm-3m", "property": "magnetic ground state among collinear orders", "method": {"name": "r²SCAN", "program": "dft", "known_error": "On compounds of Ce, Yb and the actinides in our tests, it told rightly whether a magnet has a net moment or is an antiferromagnet in 29 of 41, and gave moments to 30 of 43 that have no magnetic order."}, "notes": ["The moments are spins alone, and a site's is that within a sphere whose radius is about 0.4 of its atom's shortest bond.", "The values with spin–orbit coupling rest on a further run, with no atom moved and the spins started along c. All the others leave it out.", "The polarisation is averaged over about 0.1 eV.", "A partly filled 5f shell has several states in r²SCAN, and a calculation can end in one that is up to 0.1 eV per atom above the lowest, with another gap and another ranking of the magnetic orders. In our tests, r²SCAN's volumes for metals with moments on uranium ran from 4% too small to 7% too large.", "The moments on uranium are the spins alone, without the orbital moment, which opposes the spin and is usually as large or larger. The real moments on uranium, and their order, may be quite different, and in many such metals they vanish.", "The fillings of the 5f orbitals in these states weren't compared, so some of the difference between them may not be a coupling of the spins.", "DFT can miss strong correlation in the 5f bands of uranium, so the real states at the Fermi level may be quite different.", "r²SCAN can give a metal moments that are too large, or that the real one lacks, and can choose the wrong order."], "caution": "Some of these results are doubtful; see the notes after them.", "values": {"magnetic_order": "ferromagnetic", "kind_of_order_is_decided_in_this_method": true, "net_moment_μB_per_formula_unit": 2.13, "magnetisation_T": 0.33, "site_moments_μB": {"U": 2.08, "Rh": -0.06}, "spin_polarisation_at_fermi_level_percent": 94, "with_spin_orbit": {"sizes_of_spin_moments_μB": {"U": 1.92}, "net_spin_moment_μB_per_formula_unit": 2.01}, "without_it_on_the_same_k_points": {"sizes_of_spin_moments_μB": {"U": 2.08}, "net_spin_moment_μB_per_formula_unit": 2.13}, "list_of_orders": [{"order": "parallel spins", "energy_meV_per_magnetic_atom": 0}, {"order": "spins opposed in 1/6 of the U–U pairs at 4.21 Å", "energy_meV_per_magnetic_atom": 33}, {"order": "spins opposed in all of the U–U pairs at 4.21 Å", "energy_meV_per_magnetic_atom": 58}, {"order": "spins opposed in 1/3 of the U–U pairs at 4.21 Å", "energy_meV_per_magnetic_atom": 67}]}, "structure": {"cell": {"a": 4.206}, "sites": [["U", "1a", 0, 0, 0], ["Rh", "3c", 0, 0.5, 0.5], ["B", "1b", 0.5, 0.5, 0.5]], "relaxed_in": "r²SCAN", "starting_structure": "a calculated one from the Materials Project"}, "ground_state": {"method": "r²SCAN", "program": "dft", "energy_above_hull_meV_per_atom": 12}, "notes_on_the_results": {"notes": ["By their coarse meshes of k-points, the list's energies can be several meV off.", "This is the lowest state found from six collinear starts. The list's distances and energies, per U, are from rougher runs with fewer k-points, on the structure relaxed from parallel spins. With the full k-points, and relaxed only where that promised a gain, the best other state of short period lies 59 meV per U higher. An order that turns over less often, as with two layers up and two down, lies closer to parallel spins, at +33 meV per U in the rougher runs, but isn't counted as the best other state. The list leaves out further states, from +100 up."]}}